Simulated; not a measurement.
{"series": "The residual resistivity of Co (hcp) with P on sites of Co", "what_changes": "their number", "about": "These values are gathered from the members' own records, and the series may have further members that aren't given here. A pair of members is compared in the methods that have both. The methods disagree on it if two put it in opposite orders, each by more than any stated margin, and it's otherwise too close to tell if one is within that margin. Signs are counted likewise. A percentage is null where the mean size is within the margin. Agreement between methods doesn't show that they're right.", "quantities": [{"quantity": "the residual resistivity, in µΩ·cm", "methods_and_checks": ["The Kubo–Greenwood formula on plane-wave DFT in VASP, with our own extrapolation from an added scattering rate η to none, in three random supercells of about 200 sites, with their atoms at rest after relaxations by a learned potential and then PBEsol. The cells' scatter leaves a value unsure by several per cent or more, in all the methods alike, so close members' order is unsure. We didn't calculate whether a crystal would hold so much disorder. We compared about 680 of our results with about 3 defects for each 100 sites, in PBEsol, with the dilute limit by another method and program, which they needn't match exactly. In hosts with ample carriers, about 530 defects with no spin gave a median of 0.99 times that limit, with four fifths between 0.78 and 1.22 times, and all between 0.3 and 2.5. Another 70 weak scatterers, whose limit is under 5 µΩ·cm, gave 0.8 to 2.3 times, and 34 that were run with spin 0.2 to 1.9. In semimetals and other hosts with few carriers, 46 gave 0.1 to 3.3 times. That leaves out the cases that we call unresolved and ten whose guests lay in another place, and no larger amount was compared. The functionals share these errors, so their spread is no bound on them. This method narrowly passed its lab check on crystals. r²SCAN (or PBEsol, for three with moments) was off by a factor of 1.32 on average, where our limit for passing is 1.35, against the measured residual resistivities of 21 crystals with 2 to 26% of vacancies or solutes. It gave 0.6 to 1.3 times the measured value, but 3.5 times for one nitride whose perfect crystal is unstable. It put in the right order all ten pairs that differ only in amount, and whose measured values differ by over 20%. None had interstitials or exchanged atoms, and none was of NiAl, TiN, Ru, Mo, Rh or Ir."], "members": [{"member": "3.1 for each 100 of all its sites", "note": "Its moments began parallel, and its electrons' spins never flip. Unaligned moments or spin–orbit coupling could raise the value. r²SCAN tends to overestimate metals' moments.", "PBEsol": 25.8, "r²SCAN": 33.2, "LDA": 24.9}, {"member": "6.2 for each 100 of all its sites", "note": "Its moments began parallel, and its electrons' spins never flip. Unaligned moments or spin–orbit coupling could raise the value. r²SCAN tends to overestimate metals' moments. The methods differ by over 30%.", "PBEsol": 44.9, "r²SCAN": 61.4, "LDA": 43.5}, {"member": "12.0 for each 100 of all its sites", "note": "Its moments began parallel, and its electrons' spins never flip. Unaligned moments or spin–orbit coupling could raise the value. r²SCAN tends to overestimate metals' moments.", "PBEsol": 75.4, "r²SCAN": 93.9, "LDA": 70.9}], "agreement": {"margin": 2.0, "all methods": {"on_each_member's_sign": {"agree": 3, "disagree": 0}, "on_each_pair's_order": {"agree": 3, "disagree": 0}}, "r²SCAN against PBEsol": {"on_each_member's_sign": {"agree": 3, "disagree": 0}, "on_each_pair's_order": {"agree": 3, "disagree": 0}, "mean_difference": 14.1, "mean_absolute_difference_as_percent_of_the_mean_size": 29.0, "mean_absolute_difference_in_changes_between_members_as_percent_of_their_mean_size": 22.4}, "LDA against PBEsol": {"on_each_member's_sign": {"agree": 3, "disagree": 0}, "on_each_pair's_order": {"agree": 3, "disagree": 0}, "mean_difference": -2.27, "mean_absolute_difference_as_percent_of_the_mean_size": 4.7, "mean_absolute_difference_in_changes_between_members_as_percent_of_their_mean_size": 7.3}}}]}